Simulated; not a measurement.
{"subject": "Segregation of Ru to the coincidence interface of Cu(111) with Ti(0001)", "series": ["Guests at the coincidence interface of Cu(111) with Ti(0001), in which the guest changes", "Ru at the interfaces of Cu (fcc), in which the other material or the faces that meet changes"], "method": "Plane-wave PAW r²SCAN, at a cutoff of 450 eV, with no spin–orbit coupling, zero-point energy or entropy. The periodic cell has 120 sites and one guest for every 0.66 nm² of the interface, 8.8 Å from its images. Its size is fixed, and its second interface, whose atoms are held, is 14.7 Å away across the Cu. The learned potential PET-MAD proposed forms at the interface from 19 starts. r²SCAN relaxed 6 of those forms, mostly the likeliest to be lowest. The perfect crystal, in a cell of 108 sites, was searched likewise. The starts had the guest both on sites and in holes, and an atom that it replaces goes to the perfect crystal. A guest beside a vacancy wasn't tried, and a large one may lie lower there. Nor was it tried on the sites of the Ti or inside that, where it may lie lower. Relaxations ran to 0.015 eV/Å, looser than the program's default, on 6 k-points with a Gaussian smearing of 0.25 eV. Each energy is a single point on 35 k-points, at a smearing of 0.15 eV, with a search for lower electronic states, extrapolated to no smearing. In those the program solves a few k-points and interpolates to the rest, which isn't its default, and the search's trials take a coarser mesh. The other cells' meshes are about as dense. The other methods are such single points on r²SCAN's lowest structures, scaled to their own volume of Cu: PBEsol (360 eV, lengths × 0.9964) and RPBE (360 eV, lengths × 1.0269). Neighbours are an element's atoms up to 1.25 times as far as its nearest. A Bader charge is left out where the program warned that the basins are ill-defined. A segregation energy is a form's energy less that of the guest's lowest form in the perfect crystal, so a negative one means that the interface binds it. Whether the guest would dissolve or precipitate isn't tested.", "known_errors": "In our tests on 6 cases at interfaces, twice the area moved the lowest segregation energy by 0.04 eV on average (8% of the mean size, and at most 0.11 eV), and the change in the work of separation by 0.07 eV on average (8% of the mean size, and at most 0.18 eV). Harder searches on other potentials found a form over 0.05 eV lower, in the bulk or at the interface, in none of 20 random cases, and on the faces in 4 of 20. None of those tests had a compound wire or SiO2. ", "lab_check": "Too few measurements could be compared to pass or fail our segregation energies at interfaces. Against the only one, a loosely measured enthalpy at Al's interface with Al₂O₃, r²SCAN bound the guest too weakly, by 57% of the measured size.", "clean_interface": {"method": "r²SCAN", "surface_cells_of_wire_and_partner": [4, 3], "angle_between_their_shortest_lattice_vectors_deg": 30.0, "wire_strain_percent": 0, "partner_principal_strains_percent": [-0.6, -0.6], "wire_thickness_A": 14.7, "partner_thickness_A": 9.2, "wire_atoms_in_a_full_layer": 12, "wire_atoms_added_at_the_interface": 0, "wires_outer_layers": [{"atoms": 12, "spacing_from_the_partners_first_layer_A": 2.27}], "pairs_across_the_interface": {"Cu-Ti": {"shortest_A": 2.49, "within_3.5_A": {"pairs_per_nm2": 54.2, "mean_A": 2.88}}}, "work_of_separation_J_m2": 3.37, "work_of_parting_one_layer_within_the_wire_J_m2": 2.93, "found_by": "learned potentials' searches over translations and the number of the wire's atoms, with the lowest forms relaxed in r²SCAN. The orientation and termination were chosen, and the interface was kept sharp."}, "in_the_perfect_crystal": [{"form": "in place of Cu", "r²SCAN": {"site_without_the_guest": {"neighbours": "12 Cu at a mean 2.53 Å", "Voronoi_volume_A3": 11.4}, "guest_to_neighbours_A": {"Cu": [2.55, 2.55, 2.56, 2.56, 2.56, 2.56, 2.56, 2.56, 2.56, 2.56, 2.56, 2.56]}, "guest_Voronoi_volume_A3": 11.8, "largest_move_of_the_host_A": 0.03, "guest_Bader_charge_e": -0.25, "guest_Hirshfeld_moment_muB": 0.0}, "PBEsol": {"guest_Hirshfeld_moment_muB": 0.0}, "RPBE": {"guest_Hirshfeld_moment_muB": 0.0}}], "at_the_interface": [{"form": "in place of Cu, 1.1 Å from the plane (the roomiest site)", "such_places_per_nm2": 13.55, "r²SCAN": {"site_without_the_guest": {"neighbours": "9 Cu at a mean 2.54 Å and 1 Ti at a mean 2.49 Å", "Voronoi_volume_A3": 12.5}, "guest_off_that_site_A": 0.35, "guest_to_neighbours_A": {"Ti": [2.27, 2.79, 2.83], "Cu": [2.49, 2.59, 2.61, 2.62, 2.62, 2.67, 2.73, 2.79, 2.84]}, "guest_Voronoi_volume_A3": 13.0, "largest_move_of_the_host_A": 0.09, "guest_Hirshfeld_moment_muB": 0.0, "segregation_energy_eV": -1.17}, "PBEsol": {"guest_Hirshfeld_moment_muB": 0.0}, "RPBE": {"guest_Hirshfeld_moment_muB": 0.0}}, {"form": "in place of Cu, 1.1 Å from the plane", "such_places_per_nm2": 4.52, "r²SCAN": {"site_without_the_guest": {"neighbours": "9 Cu at a mean 2.55 Å and 3 Ti at a mean 2.75 Å", "Voronoi_volume_A3": 12.3}, "guest_off_that_site_A": 0.31, "guest_to_neighbours_A": {"Ti": [2.5, 2.51, 2.52], "Cu": [2.52, 2.52, 2.52, 2.67, 2.67, 2.67, 2.83, 2.83, 2.84]}, "guest_Voronoi_volume_A3": 12.6, "largest_move_of_the_host_A": 0.09, "guest_Hirshfeld_moment_muB": 0.0, "segregation_energy_eV": -1.16}}, {"form": "in place of Cu, 3.2 Å from the plane", "such_places_per_nm2": 4.52, "r²SCAN": {"site_without_the_guest": {"neighbours": "12 Cu at a mean 2.53 Å", "Voronoi_volume_A3": 11.5}, "guest_to_neighbours_A": {"Cu": [2.54, 2.54, 2.54, 2.56, 2.56, 2.56, 2.57, 2.57, 2.57, 2.57, 2.57, 2.57]}, "guest_Voronoi_volume_A3": 11.8, "largest_move_of_the_host_A": 0.05, "guest_Bader_charge_e": -0.26, "guest_Hirshfeld_moment_muB": 0.0, "segregation_energy_eV": -0.09}}, {"form": "in place of Cu, 3.2 Å from the plane (the tightest site)", "such_places_per_nm2": 13.55, "r²SCAN": {"site_without_the_guest": {"neighbours": "12 Cu at a mean 2.54 Å", "Voronoi_volume_A3": 11.5}, "guest_to_neighbours_A": {"Cu": [2.54, 2.54, 2.55, 2.55, 2.55, 2.55, 2.55, 2.56, 2.56, 2.57, 2.6, 2.62]}, "guest_Voronoi_volume_A3": 11.9, "largest_move_of_the_host_A": 0.08, "guest_Hirshfeld_moment_muB": 0.0, "segregation_energy_eV": -0.01}}, {"form": "near a site of Cu, whose atom it has pushed into a hole, 0.6 Å from the plane", "such_places_per_nm2": 13.55, "r²SCAN": {"site_without_the_guest": {"neighbours": "9 Cu at a mean 2.54 Å and 1 Ti at a mean 2.49 Å", "Voronoi_volume_A3": 12.5}, "guest_off_that_site_A": 1.04, "guest_to_neighbours_A": {"Ti": [2.35, 2.39], "Cu": [2.43, 2.45, 2.48, 2.54, 2.61, 2.62, 2.71]}, "guest_Voronoi_volume_A3": 12.4, "largest_move_of_the_host_but_for_the_pushed_atom_A": 0.99, "guest_Hirshfeld_moment_muB": 0.0, "segregation_energy_eV": 0.4}}, {"form": "interstitial, 1.0 Å from the plane, towards the Ti", "such_places_per_nm2": 13.55, "r²SCAN": {"nearest_site_of_the_clean_cell_A": 1.54, "guest_to_neighbours_A": {"Ti": [2.19, 2.21, 2.32], "Cu": [2.56, 2.7, 2.92]}, "guest_Voronoi_volume_A3": 13.1, "largest_move_of_the_host_A": 0.8, "guest_Hirshfeld_moment_muB": 0.0, "segregation_energy_eV": 0.44}}], "lowest_form": {"segregation_energy_eV": {"r²SCAN": -1.17, "PBEsol": -1.11, "RPBE": -1.07}, "agreement": "The methods agree on the sign. In r²SCAN, PBEsol and RPBE the interface binds the guest. They span 0.10 eV, or 9% of the largest."}, "cohesion": {"method": "The cell is parted between its two materials by 13 Å of vacuum, with a dipole correction, and relaxed. The change in the work of separation is the guest's energy on the faces less that in its lowest form at the interface (Rice and Wang's measure), so a positive one strengthens it and a negative one embrittles it. This is ideal brittle parting, with no plasticity, and it matters only as far as the guest gathers there. r²SCAN relaxed 4 of the potential's forms on the faces. The two materials stay joined at the cell's second interface.", "lab_check": "This sort missed its lab check, of the sign of a guest's effect on adhesion. With the guest in the lowest form that counted on either face, r²SCAN (in some cases r²SCAN+rVV10) had the right sign in 12 of 13 cases where it lowers a measured adhesion, and in 6 of 11 where it raises one (3 of 11 before we found values on oxides' faces unsound, and stopped counting them). With the guest kept on the wire's face those were 9 of 13 and 9 of 11. Most of the measurements are loose, and a bare face can be far more reactive than a real one.", "doubts": ["Some of these results are doubtful; see the notes after them."], "with_the_guest_on_the_face_of_the_wire": {"form": "in place of Cu, 2.0 Å beneath the outermost plane of the face of Cu", "r²SCAN": {"site_without_the_guest": {"neighbours": "12 Cu at a mean 2.52 Å", "Voronoi_volume_A3": 11.3}, "guest_to_neighbours_A": {"Cu": [2.52, 2.52, 2.52, 2.56, 2.56, 2.56, 2.56, 2.56, 2.56, 2.58, 2.58, 2.58]}, "guest_Voronoi_volume_A3": 11.8, "largest_move_of_the_host_A": 0.07, "guest_Bader_charge_e": -0.22, "guest_Hirshfeld_moment_muB": 0.02, "change_in_work_function_eV": 0.0, "segregation_energy_eV": 0.16}, "PBEsol": {"guest_Hirshfeld_moment_muB": 0.0}, "RPBE": {"guest_Hirshfeld_moment_muB": 0.0}, "change_in_work_of_separation_eV_per_guest": {"r²SCAN": 1.33, "PBEsol": 1.28, "RPBE": 1.22}, "at_this_coverage": {"r²SCAN": {"J_m2": 0.32, "percent_of_the_clean_work": 9.5}}, "agreement": "The methods agree on the sign. In r²SCAN, PBEsol and RPBE it raises the work of this parting, which isn't the easiest. They span 0.11 eV, or 8% of the largest."}, "with_the_guest_on_the_face_of_the_other_material": {"form": "added, 1.6 Å beyond the outermost plane of the face of Ti", "r²SCAN": {"guest_to_neighbours_A": {"Ti": [2.28, 2.29, 2.55]}, "largest_move_of_the_host_A": 0.26, "guest_Hirshfeld_moment_muB": 0.14, "change_in_work_function_eV": 0.12, "segregation_energy_eV": -1.03}, "PBEsol": {"guest_Hirshfeld_moment_muB": 0.0}, "RPBE": {"guest_Hirshfeld_moment_muB": 0.06}, "change_in_work_of_separation_eV_per_guest": {"r²SCAN": 0.14, "PBEsol": -0.07, "RPBE": -0.23}, "at_this_coverage": {"r²SCAN": {"J_m2": 0.03, "percent_of_the_clean_work": 1.0}}, "agreement": "The methods disagree on the sign. In PBEsol and RPBE it lowers the work of separation of the interface. In r²SCAN it raises the work of separation of the interface. They span 0.37 eV, or 161% of the largest."}, "notes_on_the_results": {"doubts": ["In r²SCAN, PBEsol and RPBE, on the faces, the cell without the guest is magnetic, and the guest can change its moments.", "The clean Cu parts more easily within itself, so this isn't where the joint would break, and its own atoms may also gain by staying on the other face."]}}, "structure": {"about": "The lowest form at the interface, relaxed in r²SCAN, in Å, from the guest outwards. The interface is normal to z.", "cell": [[7.585, 4.379, 0.0], [-7.585, 4.379, 0.0], [0.0, 0.0, 23.902]], "atoms": "Ru 0.00 0.00 0.00; Ti -0.54 0.88 2.01; Cu 1.23 -2.15 -0.29; Cu 2.56 0.19 -0.37; Cu -1.47 -2.13 -0.38; Cu 1.11 2.34 -0.37; Cu -2.59 0.20 -0.36; Cu -1.33 2.30 -0.26; Cu -0.08 -1.36 -2.37; Ti 1.94 -0.63 1.90; Cu 1.19 0.83 -2.38; Ti -0.48 -2.04 1.90; Cu -1.31 0.84 -2.38; Ti 2.06 2.25 1.93; Ti -3.04 -0.68 1.94; Cu 2.44 -1.34 -2.43; Cu -2.62 -1.33 -2.42; Cu -0.09 3.04 -2.43; Cu 3.63 -2.08 -0.37; Cu -0.03 -4.19 -0.37; Ti -0.54 3.76 1.93; Ti -3.04 2.31 1.94; Cu -3.87 -2.08 -0.28; Cu 1.22 -3.54 -2.44; Ti 1.21 0.83 4.22; Ti -1.38 -0.66 4.22; Cu -1.34 -3.55 -2.45; Cu 3.76 0.84 -2.43; Cu -3.87 0.84 -2.44; Cu 1.18 -0.62 -4.46; Cu -1.33 -0.62 -4.46; Cu -0.07 1.56 -4.47; Ti 1.16 -2.07 4.19; Ti 4.53 0.86 1.95; Ti -1.39 2.34 4.22; Cu 5.05 0.01 -0.34; Cu -5.07 0.02 -0.34; Cu -0.07 -2.81 -4.48; Cu 2.45 1.56 -4.48; Cu -2.60 1.56 -4.48; Ti 3.67 -0.63 4.16; Ti -1.34 -3.53 4.16; Cu 4.98 -1.38 -2.42; Ti -3.85 0.83 4.17; Cu 2.46 -2.81 -4.50; Cu -5.13 -1.37 -2.43; Cu 3.72 -0.62 -4.48; Cu -2.60 -2.80 -4.50; Cu -3.87 -0.62 -4.49; Ti -5.58 0.85 1.96; Ti -3.90 -2.07 4.21; Cu -0.08 0.11 -6.54; Ti -0.52 0.85 6.58; Ti 2.01 -0.64 6.60; Ti -0.49 -2.08 6.60; Cu 1.19 -2.08 -6.55; Cu 2.45 0.10 -6.54; Cu -1.34 -2.08 -6.54; Cu 1.18 2.30 -6.54; Cu -2.60 0.10 -6.54; Cu -1.34 2.29 -6.55; Ti 2.03 2.30 6.61; Ti -3.05 -0.63 6.61; Ti -0.52 3.75 6.60; Ti -3.03 2.30 6.60; Ti -6.43 -0.66 4.16; Cu 6.24 -0.62 -4.49; Cu 3.72 -2.08 -6.55; Cu -0.08 -4.27 -6.54; Cu -6.40 -0.62 -4.48; Cu -3.88 -2.08 -6.55; Ti 4.54 0.85 6.59; Cu 4.97 0.11 -6.55; Cu -5.14 0.11 -6.55; Ti -5.57 0.84 6.59; Cu 1.18 0.84 -8.59; Cu -0.09 -1.35 -8.61; Cu -1.35 0.83 -8.61; Ti 1.17 0.84 8.83; Ti -1.36 -0.62 8.83; Cu 2.45 -1.35 -8.61; Cu -2.61 -1.35 -8.61; Cu -0.08 3.03 -8.61; Ti 1.17 -2.08 8.84; Ti -1.36 2.30 8.84; Cu 1.18 -3.54 -8.61; Cu -1.35 -3.54 -8.60; Cu 3.71 0.83 -8.61; Cu -3.88 0.84 -8.59; Ti 3.70 -0.62 8.83; Ti -1.36 -3.54 8.83; Ti -3.88 0.84 8.83; Ti -3.88 -2.08 8.84; Cu 4.97 -1.35 -8.61; Cu -5.14 -1.35 -8.61; Cu 1.18 -0.60 -10.66; Cu -0.07 1.56 -10.66; Cu -1.35 -0.62 -10.70; Ti -6.41 -0.62 8.83; Cu -0.10 -2.82 -10.66; Cu 2.42 1.56 -10.66; Cu -0.09 0.10 11.07; Cu -2.63 1.56 -10.66; Cu 2.46 -2.82 -10.66; Cu -2.60 -2.82 -10.66; Cu 2.44 0.11 11.07; Cu 3.71 -0.62 -10.70; Cu -1.36 -2.09 11.07; Cu -3.88 -0.60 -10.66; Cu 1.17 2.29 11.07; Cu -2.62 0.11 11.07; Cu 1.17 -2.08 11.28; Cu -1.36 2.30 11.28; Cu 3.69 -2.09 11.07; Cu -0.09 -4.27 11.07; Cu -3.88 -2.08 11.28; Cu 4.97 0.10 11.07; Cu -5.14 0.10 11.07; Cu 6.23 -0.60 -10.66; Cu -6.41 -0.62 -10.70"}, "run_times": ["relaxations with the learned potential PET-MAD, which propose the guest's sites, 3 runs (108 to 120 atoms): 89 to 271 s each on 16 vCPUs (AMD EPYC).", "r²SCAN relaxation, 8 runs (108 to 120 atoms): 95 to 2,057 s each on 8 vCPUs (AMD EPYC, AMD EPYC 9755, Intel Xeon).", "r²SCAN single point, with a search for lower electronic states, in the DFT code, 2 runs (108 to 120 atoms): 354 to 780 s each on 16 vCPUs (AMD EPYC).", "r²SCAN single point, with a search for lower electronic states, in the DFT code, 2 runs (108 to 120 atoms): 28 to 118 s each on one H200.", "PBEsol stresses of the perfect crystal, for its lattice, in the DFT code (1 atoms): 4 s on 16 vCPUs (AMD EPYC).", "PBEsol single point, with a search for lower electronic states, in the DFT code, 2 runs (108 atoms): 319 to 565 s each on 8 vCPUs (AMD EPYC).", "RPBE stresses of the perfect crystal, for its lattice, in the DFT code (1 atoms): 5 s on 16 vCPUs (AMD EPYC).", "RPBE single point, with a search for lower electronic states, in the DFT code, 2 runs (108 atoms): 466 to 758 s each on 8 vCPUs (AMD EPYC).", "r²SCAN relaxation, 6 runs (120 to 121 atoms): 270 to 15,241 s each on 16 vCPUs (AMD EPYC 9R45, Intel Xeon).", "r²SCAN single point, with a search for lower electronic states, in the DFT code, 9 runs (120 to 121 atoms): 33 to 105 s each on one H100.", "PBEsol single point, with a search for lower electronic states, in the DFT code, 4 runs (120 to 121 atoms): 24 to 65 s each on one H100.", "PBEsol single point, with a search for lower electronic states, in the DFT code, 2 runs (120 atoms): 21 to 31 s each on one H200.", "RPBE single point, with a search for lower electronic states, in the DFT code, 4 runs (120 to 121 atoms): 26 to 79 s each on one H100.", "RPBE single point, with a search for lower electronic states, in the DFT code, 2 runs (120 atoms): 23 to 26 s each on one H200.", "r²SCAN relaxation (120 atoms): 27 s on one H200.", "r²SCAN relaxation, 5 runs (120 to 121 atoms): 25 to 43 s each on one H100."]}